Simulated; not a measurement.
{"formula": "TaNi3", "space_group": "P2_1/m", "property": "cell", "units": {"volume": "Å³ per atom", "a": "Å", "b": "Å", "c": "Å", "β": "degrees"}, "notes": ["A calculated cell leaves out zero-point and thermal expansion, unless its method names them.", "The starting structure is a calculated one from the Materials Project, with 16 atoms in the primitive cell.", "Each ground state has the lowest of a few collinear magnetic orders, which needn't be the real crystal's.", "A method without structure_from relaxed the crystal itself. Its time sums all of its runs on this crystal, with any search of magnetic orders. A method with structure_from starts from that ground state, whose runs its time leaves out, and so does one with relaxed_again_from, which then relaxes the crystal by its own method. Runs on elements and free atoms, which many crystals share, are mostly left out too. Machines differ, so like runs' times can differ severalfold. K-points are counted before symmetry."], "calculated": {"learned potentials": [{"method": "MACE-MPA-0 (a learned potential that was trained on PBE), at its own relaxed structure and not DFT's", "program": "UPET 0.3.1; MACE 0.3.16; ASE 3.30", "calculation": "a look by learned potentials", "values": {"volume": 12.43}, "vCPU_hours": 0.34, "longest_run": "The learned potentials MACE-MPA-0, PET-MAD, PET-OMat and PET-OMATPES, relaxation in each (20 atoms): 44 s on 4 vCPUs (AMD EPYC)", "time_is_shared_with": ["PET-OMATPES", "PET-OMat"]}, {"method": "PET-OMat (a learned potential that was trained on PBE), at its own relaxed structure and not DFT's", "program": "UPET 0.3.1; MACE 0.3.16; ASE 3.30", "calculation": "a look by learned potentials", "values": {"volume": 12.3}, "vCPU_hours": 0.34, "longest_run": "The learned potentials MACE-MPA-0, PET-MAD, PET-OMat and PET-OMATPES, relaxation in each (20 atoms): 44 s on 4 vCPUs (AMD EPYC)", "time_is_shared_with": ["PET-OMATPES", "MACE-MPA-0"]}, {"method": "PET-OMATPES (a learned potential that was trained on r²SCAN), at its own relaxed structure and not DFT's", "program": "UPET 0.3.1; MACE 0.3.16; ASE 3.30", "calculation": "a look by learned potentials", "values": {"volume": 12.02}, "vCPU_hours": 0.34, "longest_run": "The learned potentials MACE-MPA-0, PET-MAD, PET-OMat and PET-OMATPES, relaxation in each (20 atoms): 44 s on 4 vCPUs (AMD EPYC)", "time_is_shared_with": ["PET-OMat", "MACE-MPA-0"]}], "the local density approximation": [{"method": "LDA", "program": "our DFT code", "values": {"volume": 11.56, "a": 4.442, "b": 5.011, "c": 8.459, "β": 100.85}, "magnetic_order": "none", "vCPU_hours": 0.43, "longest_run": "Our DFT code, LDA single point (16 atoms, 440 k-points): 34 s on 16 vCPUs (AMD EPYC)"}], "GGAs": [{"method": "AM05", "program": "VASP 6.6.1", "values": {"volume": 11.84, "a": 4.48, "b": 5.053, "c": 8.523, "β": 100.83}, "magnetic_order": "none"}, {"method": "BLYP", "program": "our DFT code", "values": {"volume": 12.9, "a": 4.606, "b": 5.194, "c": 8.784, "β": 100.78}, "magnetic_order": "none", "vCPU_hours": 0.31, "longest_run": "Our DFT code, BLYP single point with band energies (16 atoms, 216 k-points, bands at 312 k-points): 17 s on 16 vCPUs (AMD EPYC)"}, {"method": "PBE", "program": "VASP 6.6.1", "values": {"volume": 12.39, "a": 4.547, "b": 5.129, "c": 8.653, "β": 100.84}, "magnetic_order": "none"}, {"method": "PBE", "program": "our DFT code", "values": {"volume": 12.38, "a": 4.546, "b": 5.127, "c": 8.654, "β": 100.82}, "magnetic_order": "none", "vCPU_hours": 0.53, "longest_run": "Our DFT code, PBE single point with band energies (16 atoms, 240 k-points, bands at 326 k-points): 63 s on 16 vCPUs (AMD EPYC)"}, {"method": "PBEsol", "program": "our DFT code", "values": {"volume": 11.89, "a": 4.487, "b": 5.058, "c": 8.537, "β": 100.84}, "magnetic_order": "none", "vCPU_hours": 0.63, "longest_run": "Our DFT code, PBEsol single point with band energies (16 atoms, 270 k-points, bands at 354 k-points): 58 s on 16 vCPUs (AMD EPYC)"}, {"method": "PBEsol", "program": "VASP 6.6.1", "values": {"volume": 11.9, "a": 4.486, "b": 5.061, "c": 8.536, "β": 100.82}, "magnetic_order": "none"}, {"method": "revPBE", "program": "our DFT code", "values": {"volume": 12.58, "a": 4.571, "b": 5.155, "c": 8.7, "β": 100.82}, "magnetic_order": "none", "vCPU_hours": 0.42, "longest_run": "Our DFT code, revPBE single point with band energies (16 atoms, 224 k-points, bands at 326 k-points): 35 s on 16 vCPUs (AMD EPYC)"}, {"method": "RPBE", "program": "our DFT code", "values": {"volume": 12.66, "a": 4.58, "b": 5.166, "c": 8.718, "β": 100.82}, "magnetic_order": "none", "vCPU_hours": 0.43, "longest_run": "Our DFT code, RPBE single point (16 atoms, 440 k-points): 28 s on 16 vCPUs (AMD EPYC)"}], "GGAs with dispersion forces": [{"method": "BEEF-vdW", "program": "VASP 6.6.1", "values": {"volume": 12.52, "a": 4.563, "b": 5.147, "c": 8.683, "β": 100.8}, "magnetic_order": "none"}, {"method": "optB86b-vdW", "program": "VASP 6.6.1", "values": {"volume": 12.11, "a": 4.512, "b": 5.089, "c": 8.588, "β": 100.8}, "magnetic_order": "none"}, {"method": "optB88-vdW", "program": "VASP 6.6.1", "values": {"volume": 12.32, "a": 4.538, "b": 5.118, "c": 8.641, "β": 100.77}, "magnetic_order": "none"}, {"method": "PBE+D3", "program": "our DFT code", "values": {"volume": 12.0, "a": 4.5, "b": 5.074, "c": 8.562, "β": 100.85}, "magnetic_order": "none", "vCPU_hours": 0.59, "longest_run": "Our DFT code, PBE+D3 single point with band energies (16 atoms, 270 k-points, bands at 326 k-points): 71 s on 16 vCPUs (AMD EPYC)"}, {"method": "rev-vdW-DF2", "program": "VASP 6.6.1", "values": {"volume": 12.16, "a": 4.519, "b": 5.096, "c": 8.6, "β": 100.78}, "magnetic_order": "none"}, {"method": "revPBE+D3", "program": "our DFT code", "values": {"volume": 11.85, "a": 4.482, "b": 5.053, "c": 8.524, "β": 100.86}, "magnetic_order": "none", "vCPU_hours": 0.46, "longest_run": "Our DFT code, revPBE+D3 single point with band energies (16 atoms, 270 k-points, bands at 354 k-points): 27 s on 16 vCPUs (Intel Xeon)"}, {"method": "rVV10", "program": "VASP 6.6.1", "values": {"volume": 12.6, "a": 4.573, "b": 5.159, "c": 8.7, "β": 100.82}, "magnetic_order": "none"}, {"method": "vdW-DF-cx", "program": "VASP 6.6.1", "values": {"volume": 11.95, "a": 4.492, "b": 5.067, "c": 8.551, "β": 100.82}, "magnetic_order": "none"}, {"method": "vdW-DF2", "program": "VASP 6.6.1", "values": {"volume": 13.25, "a": 4.65, "b": 5.241, "c": 8.853, "β": 100.7}, "magnetic_order": "none"}, {"method": "vdW-DF3-opt2", "program": "VASP 6.6.1", "values": {"volume": 12.12, "a": 4.513, "b": 5.09, "c": 8.591, "β": 100.8}, "magnetic_order": "none"}], "meta-GGAs": [{"method": "LAK", "program": "VASP 6.6.1", "values": {"volume": 12.55, "a": 4.568, "b": 5.155, "c": 8.68, "β": 100.86}, "magnetic_order": "none"}, {"method": "MS2", "program": "VASP 6.6.1", "values": {"volume": 11.85, "a": 4.482, "b": 5.053, "c": 8.523, "β": 100.92}, "magnetic_order": "none"}, {"method": "OFR2", "program": "VASP 6.6.1", "values": {"volume": 11.89, "a": 4.485, "b": 5.062, "c": 8.536, "β": 100.82}, "magnetic_order": "none"}, {"method": "revTPSS", "program": "VASP 6.6.1", "values": {"volume": 11.85, "a": 4.481, "b": 5.054, "c": 8.523, "β": 100.87}, "magnetic_order": "none"}, {"method": "r²SCAN", "program": "our DFT code", "values": {"volume": 12.0, "a": 4.5, "b": 5.073, "c": 8.562, "β": 100.86}, "magnetic_order": "none", "vCPU_hours": 0.47, "longest_run": "Our DFT code, r²SCAN single point (16 atoms, 168 k-points, light settings): 42 s on 4 vCPUs (Intel Xeon)"}, {"method": "r²SCAN", "program": "VASP 6.6.1", "values": {"volume": 11.97, "a": 4.497, "b": 5.07, "c": 8.554, "β": 100.85}, "magnetic_order": "none"}, {"method": "r²SCAN", "program": "ABINIT 10.8.3", "values": {"volume": 12.05, "a": 4.505, "b": 5.081, "c": 8.575, "β": 100.83}, "magnetic_order": "none"}, {"method": "r²SCAN+D3", "program": "our DFT code", "values": {"volume": 11.83, "a": 4.478, "b": 5.049, "c": 8.522, "β": 100.86}, "magnetic_order": "none", "vCPU_hours": 0.38, "longest_run": "Our DFT code, r²SCAN+D3 single point with band energies (16 atoms, 270 k-points, bands at 354 k-points): 27 s on 16 vCPUs (Intel Xeon)"}, {"method": "r²SCAN+D4", "program": "our DFT code", "values": {"volume": 11.92, "a": 4.49, "b": 5.062, "c": 8.544, "β": 100.86}, "magnetic_order": "none", "vCPU_hours": 0.52, "longest_run": "Our DFT code, r²SCAN+D4 single point with band energies (16 atoms, 270 k-points, bands at 354 k-points): 33 s on 16 vCPUs (Intel Xeon)"}, {"method": "r²SCAN+rVV10", "program": "our DFT code", "values": {"volume": 11.88, "a": 4.485, "b": 5.057, "c": 8.535, "β": 100.86}, "magnetic_order": "none", "vCPU_hours": 0.71, "longest_run": "Our DFT code, r²SCAN+rVV10 single point (16 atoms, 440 k-points): 41 s on 16 vCPUs (AMD EPYC)"}, {"method": "r²SCAN-L", "program": "VASP 6.6.1", "values": {"volume": 12.25, "a": 4.53, "b": 5.111, "c": 8.619, "β": 100.82}, "magnetic_order": "none"}], "hybrid functionals": [{"method": "B3LYP", "program": "our DFT code", "values": {"volume": 12.41, "a": 4.558, "b": 5.108, "c": 8.685, "β": 100.92}, "magnetic_order": "none", "vCPU_hours": 26, "longest_run": "Our DFT code, B3LYP relaxation (16 atoms, 75 k-points, 6 steps): 22 min on 16 vCPUs (Intel Xeon)"}, {"method": "HSE06", "program": "our DFT code", "values": {"volume": 11.94, "a": 4.498, "b": 5.048, "c": 8.571, "β": 100.95}, "magnetic_order": "none", "vCPU_hours": 26, "longest_run": "Our DFT code, HSE06 relaxation (16 atoms, 75 k-points, spin-polarised, 4 steps): 24 min on 32 vCPUs (AMD EPYC)"}, {"method": "HSE06+D3", "program": "our DFT code", "values": {"volume": 11.47, "a": 4.438, "b": 4.983, "c": 8.452, "β": 100.96}, "magnetic_order": "none", "vCPU_hours": 77, "longest_run": "Our DFT code, HSE06+D3 relaxation (16 atoms, 75 k-points, spin-polarised, 5 steps): 68 min on 32 vCPUs (AMD EPYC)"}, {"method": "HSEsol", "program": "our DFT code", "values": {"volume": 11.63, "a": 4.459, "b": 5.004, "c": 8.494, "β": 100.95}, "magnetic_order": "none", "vCPU_hours": 19, "longest_run": "Our DFT code, HSEsol single point (16 atoms, 75 k-points, spin-polarised): 16 min on 32 vCPUs (Intel Xeon)"}, {"method": "PBE0", "program": "our DFT code", "values": {"volume": 11.94, "a": 4.501, "b": 5.049, "c": 8.565, "β": 101.07}, "magnetic_order": "none", "vCPU_hours": 24, "longest_run": "Our DFT code, PBE0 single point (16 atoms, 75 k-points, spin-polarised): 19 min on 32 vCPUs (Intel Xeon)"}, {"method": "r²SCAN0", "program": "our DFT code", "values": {"volume": 12.17, "a": 4.404, "b": 5.226, "c": 8.574, "β": 99.37}, "magnetic_order": "ferrimagnetic", "vCPU_hours": 83, "longest_run": "Our DFT code, r²SCAN0 relaxation (16 atoms, 75 k-points, spin-polarised, 6 steps): 72 min on 32 vCPUs (AMD EPYC)"}, {"method": "r²SCANh", "program": "our DFT code", "values": {"volume": 11.87, "a": 4.487, "b": 5.053, "c": 8.538, "β": 101.02}, "magnetic_order": "none", "vCPU_hours": 12, "longest_run": "Our DFT code, r²SCANh single point (16 atoms, 75 k-points, spin-polarised): 12 min on 32 vCPUs (AMD EPYC)"}]}, "without_a_value": [{"methods": ["SCAN in VASP"], "why": "Our set-up doesn't run it."}, {"methods": ["PBE+U in our DFT code"], "why": "Our set-up doesn't run it: PBE+U's Hubbard U and elements' energies were fitted to oxides, and don't hold in an alloy."}]}